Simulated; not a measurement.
{"formula": "Ca3AgAl8", "space_group": "R3m", "property": "electric field gradients and quadrupole couplings", "method": {"name": "r²SCAN", "program": "dft", "known_error": "In our tests on 74 crystals, 83 quadrupole couplings of various elements lay typically 10% from the measured ones, and within 25% four times in five, though small ones can be far off."}, "notes": ["The gradients are for atoms at rest. Vzz is the tensor's principal value of largest size. A coupling is the size of eQVzz/h, for the isotope's tabulated quadrupole moment Q (Stone, IAEA, INDC(NDS)-0833, 2021). A site's number counts its element's sites in the structure's order."], "caution": "Some of these results are doubtful; see the notes after them.", "structure": {"cell": {"a": 5.599, "c": 27.18}, "sites": [["Ca", "3a", 0, 0, 0], ["Ca", "3a", 0, 0, 0.1273], ["Ca", "3a", 0, 0, 0.5069], ["Ag", "3a", 0, 0, 0.6465], ["Al", "3a", 0, 0, 0.3148], ["Al", "3a", 0, 0, 0.8139], ["Al", "9b", 0.1644, 0.8356, 0.3979], ["Al", "9b", 0.1673, 0.8327, 0.8982]], "relaxed_in": "r²SCAN", "starting_structure": "a calculated one from the Alexandria database"}, "values": {"sites": {"Ca1": {"Vzz_1e21_V_per_m2": 0.19, "asymmetry": 0.0, "isotope": "43Ca", "quadrupole_coupling_size_MHz": 0.187, "highest_NQR_line_MHz": 0.04}, "Ca2": {"Vzz_1e21_V_per_m2": -0.06, "asymmetry": 0.0, "isotope": "43Ca", "quadrupole_coupling_size_MHz": 0.063, "highest_NQR_line_MHz": 0.014}, "Ca3": {"Vzz_1e21_V_per_m2": 1.03, "asymmetry": 0.0, "isotope": "43Ca", "quadrupole_coupling_size_MHz": 1.01, "highest_NQR_line_MHz": 0.217}, "Ag": {"Vzz_1e21_V_per_m2": -0.79, "asymmetry": 0.0}, "Al1": {"Vzz_1e21_V_per_m2": -1.09, "asymmetry": 0.0, "Vzz_axis": "along c", "isotope": "27Al", "quadrupole_coupling_size_MHz": 3.88, "highest_NQR_line_MHz": 1.16}, "Al2": {"Vzz_1e21_V_per_m2": 0.77, "asymmetry": 0.0, "Vzz_axis": "along c", "isotope": "27Al", "quadrupole_coupling_size_MHz": 2.73, "highest_NQR_line_MHz": 0.818}, "Al3": {"Vzz_1e21_V_per_m2": 0.77, "asymmetry": 0.97, "isotope": "27Al", "quadrupole_coupling_size_MHz": 2.73, "highest_NQR_line_MHz": 0.727}, "Al4": {"Vzz_1e21_V_per_m2": -0.7, "asymmetry": 0.24, "Vzz_axis": "at 80° to its shortest bond (to Al)", "isotope": "27Al", "quadrupole_coupling_size_MHz": 2.49, "highest_NQR_line_MHz": 0.74}}}, "ground_state": {"method": "r²SCAN", "program": "dft", "energy_above_hull_meV_per_atom": 108, "magnetic_order": "none"}, "notes_on_the_results": {"notes": ["At Al3, a coarser mesh of k-points changes the gradient by 6%.", "At Al4, a coarser mesh of k-points changes the gradient by 17%.", "By Löwdin's projections, Al1's p orbital along the axis of Vzz holds 0.70 electrons, and the two across it 0.80 each on average; Al2's p orbital along the axis of Vzz holds 0.66 electrons, and the two across it 0.82 each on average; Al3's p orbital along the axis of Vzz holds 0.72 electrons, and the two across it 0.81 each on average. These counts move charge from anions to cations, so they compare only between sites with like neighbours, and to about 0.03 electron. In our tests an imbalance of under 0.2 electron followed the gradient poorly.", "At Ca1, Ca2, Ca3 and Ag, a coarser mesh of k-points may change the gradient by up to a quarter, or by 0.04 × 10²¹ V/m² where it is small.", "Where the asymmetry is near 1, Vzz's sign and axis say little."]}, "run_times": {"this_property": ["r²SCAN single point with electric field gradients (12 atoms, 864 k-points): 9 s on 16 vCPUs (Intel Xeon).", "r²SCAN single point with electric field gradients (12 atoms, 392 k-points): 24 s on 4 vCPUs (Intel Xeon).", "r²SCAN single point (12 atoms, 392 k-points): 35 s on 4 vCPUs (Intel Xeon).", "Together these used 6.3 vCPU-minutes."]}}